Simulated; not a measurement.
{"formula": "HfO2", "space_group": "Fm-3m", "property": "vacancy", "of": {"defect": "Hf vacancy", "charge": 0}, "method": {"name": "r²SCAN supercell, relaxed in a fixed cell", "program": "dft", "known_error": "In 25 pure metals the vacancy's energy was 0.3 eV from the measured one on average and up to 1.1 eV off, and five vacancies other than O's in compounds with a gap were 0.2 to 1.1 eV too low; no alloy or metallic compound was checked, and of magnetic compounds only two oxides, whose O vacancies were 0.3 and 0.9 eV too high."}, "notes": ["Those differ slightly, which adds to the error of any difference between the runs, and can by itself fail a check.", "Only the neutral defect was calculated, though in a crystal with a gap a charged one may cost less.", "The values leave out spin–orbit coupling.", "The remaining notes are on the crystal's structure and ground state.", "The gap in r²SCAN is typically 20 to 30% too narrow, by our tests."], "structure": {"cell": {"a": 5.058}, "sites": [["Hf", "4a", 0, 0, 0], ["O", "8c", 0.25, 0.25, 0.25]], "relaxed_in": "r²SCAN", "starting_structure": "a calculated one from the Materials Project"}, "values": {"formation_energy_with_its_atom_put_in_its_element_eV": null, "element_as": null, "change_of_net_moment_muB": null}, "ground_state": {"method": "r²SCAN", "program": "dft", "energy_above_hull_meV_per_atom": 81, "magnetic_order": "none"}, "notes_on_the_results": {"notes": ["Its energy isn't settled. Of the 36 atoms over 5.1 Å away, it moves 7 by more than the 0.5 Å that is allowed. The largest such move is O's 0.86 Å, so the supercell may be too small for it, or the crystal unstable. The crystal itself has a lower form, into which the defect lets it relax. With the atom put back, the supercell of 81 atoms relaxes to 6 meV per atom under the crystal, or 0.49 eV in all. There O has moved furthest, by 0.63 Å, and to within 0.1 Å the space group is P3_2. In a supercell of 81 atoms that repeats every 10.7 Å, the calculation gave 13.88 eV for the vacancy, against hcp Hf (space group P6_3/mmc). The vacancy is set against the supercell relaxed without it, which lies 0.49 eV under the undistorted crystal. The cell's net moment changed by 2.00 μB. A lone vacancy's energy in this crystal may be very different, so nothing here counts as a value. A learned potential (PET-OMat) gave DFT its first guess. Five further starting structures for DFT had a new bond or two between the vacancy's anions, or one anion moved into the empty site. One of the second kind gave the lowest form. Its lead over the other forms may include the crystal's own gain.", "The remaining notes are on the crystal's structure and ground state.", "The crystal lies 81 meV per atom above another structure of this formula, a measured one (COD 1528988) in space group P2_1/c."]}, "run_times": {"this_property": ["The learned potential PET-OMat, relaxations of a supercell with a vacancy (80 atoms, 1 defect position): 74 s on 16 vCPUs (AMD EPYC).", "r²SCAN relaxation in a fixed cell, 2 runs (80 atoms, 2×2×2 k-mesh): 69 s (11 steps) and 3.5 min (spin-polarised, 16 steps) on 16 vCPUs (AMD EPYC).", "r²SCAN single point (80 atoms, 2×2×2 k-mesh, spin-polarised): 53 s on 16 vCPUs (AMD EPYC).", "r²SCAN single point (3 atoms, 432 k-points): 2 s on 4 vCPUs (AMD EPYC 9R45).", "r²SCAN single point, 3 runs (80 atoms, 2×2×2 k-mesh, spin-polarised): 2.2 to 3.9 min each on 16 vCPUs (AMD EPYC), summing to 8.4 min.", "r²SCAN single point, 17 runs: from 25 s (80 atoms, 2×2×2 k-mesh, spin-polarised) to 1.8 min (80 atoms, 16 k-points, spin-polarised) on 16 vCPUs (AMD EPYC), summing to 13 min.", "r²SCAN relaxation in a fixed cell, 10 runs (2×2×2 k-mesh): from 19 s (80 atoms, 7 steps) to 3.0 min (80 atoms, 22 steps) on 16 vCPUs (AMD EPYC), summing to 12 min.", "Together these used 11 vCPU-hours.", "Its runs, timed or not, include those on the perfect crystal, but not any shared ones behind its element's energy."]}}